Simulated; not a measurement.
{"formula": "Ba5Cd2As4O2", "space_group": "C2/m", "property": "orbital make-up of the electronic states", "method": {"name": "r²SCAN+rVV10, with Löwdin's projections of the states", "program": "our DFT code", "known_error": "In our tests on 61 crystals, our DFT code and VASP agreed within 0.05 eV on a centre and 1 point on a share nine times in ten, but another choice of orbitals often changes a share by 10 to 60% of itself, and typically moves a centre by 0.1 eV, or by 0.3 for an early metal's d and 0.7 for a metal's p."}, "notes": ["Our DFT code projects the states on free atoms' orbitals, made orthogonal by Löwdin's method, and our own script averages over energy, so counts and shares are approximate.", "A shell's centre is the mean energy of the middle 80% of its filled states, over all its element's atoms, and its marks are the means around their 10% and 90% points. Its count includes its share of the bonds, so a formally empty shell has one too.", "What a shell has below the lowest energy that is counted, as in the 2s bands of N, O and F, is left out, so its count can be short.", "In our tests against measurement (in arXiv:1505.05245 and arXiv:2007.11150), r²SCAN put the d states of Zn and Cd 1.6 to 3.2 eV too high.", "Energies are from the valence-band top, and states are counted down to −12 eV, or −17 for Ba 5p, Cd 4d and As 4s. A shell may have gaps between its marks, so its centre is a mean and needn't be a level. Weight in a distant band can pull a mark far out, and the centre too.", "The shares of the highest filled and the lowest empty state are means over any states that are degenerate with them. Those within 0.3 eV can differ, since a flatter band nearby can outweigh that state.", "The rest of the states lies in shells that aren't named, such as most elements' outer s, or in no orbital, as between the atoms. Most metals' empty p shells aren't projected on, so their neighbours' counts and shares take in part of that weight.", "The empty d shell of Ba is projected on for the shares, and not for the counts.", "The d shell of Ba is wide enough to take in part of the neighbours' states, so its weight in the filled states can be too high.", "These states are calculated without spin–orbit coupling, which would split Ba 5p."], "caution": "The crystal's structure or ground state is in some doubt; see the notes after the results.", "structure": {"cell": {"a": 16.83, "b": 4.657, "c": 11.72, "beta": 131.87}, "sites": [["Ba", "2a", 0, 0, 0], ["Ba", "4i", 0.0267, 0, 0.7036], ["Ba", "4i", 0.2827, 0, 0.6463], ["Cd", "4i", 0.2641, 0, 0.1261], ["As", "4i", 0.3583, 0, 0.002], ["As", "4i", 0.4041, 0, 0.4383], ["O", "4i", 0.132, 0, 0.3113]], "relaxed_in": "r²SCAN+rVV10", "starting_structure": "a guess, made by putting other elements into another crystal's structure, and relaxing or resizing it with learned potentials"}, "values": {"filled_shells": {"Ba 5p": {"electrons_per_atom": 5.9, "centre_eV": -13.11, "lower_mark_eV": -13.7, "upper_mark_eV": -12.1}, "Cd 4d": {"electrons_per_atom": 10.0, "centre_eV": -9.04, "lower_mark_eV": -9.6, "upper_mark_eV": -8.6}, "As 4s": {"electrons_per_atom": 1.8, "centre_eV": -10.25, "lower_mark_eV": -12.3, "upper_mark_eV": -7.5}, "As 4p": {"electrons_per_atom": 4.5, "centre_eV": -2.12, "lower_mark_eV": -4.2, "upper_mark_eV": -0.8}, "O 2p": {"electrons_per_atom": 5.3, "centre_eV": -2.57, "lower_mark_eV": -3.1, "upper_mark_eV": -2.0}}, "shares_within_0.3_eV_of_the_valence_band_top_percent": {"As 4p": 74, "Ba 5d": 17, "O 2p": 4, "Cd 4d": 1, "the rest": 4}, "shares_within_0.3_eV_of_the_conduction_band_bottom_percent": {"Ba 5d": 49, "As 4p": 19, "As 4s": 3, "Cd 4d": 1, "O 2p": 1, "the rest": 27}, "shares_of_the_highest_filled_state_percent": {"As 4p": 79, "Ba 5d": 9, "O 2p": 7, "Cd 4d": 1, "the rest": 3}, "shares_of_the_lowest_empty_state_percent": {"Ba 5d": 61, "As 4p": 13, "As 4s": 2, "Cd 4d": 1, "the rest": 23}}, "ground_state": {"method": "r²SCAN+rVV10", "program": "our DFT code", "energy_above_hull_meV_per_atom": 0, "magnetic_order": "none"}, "notes_on_the_results": {"notes": ["The highest energy at which Ba 5p holds most of the states is −12.30 eV, and the next band begins 0.80 eV above that.", "The remaining notes are on the crystal's structure and ground state.", "In r²SCAN+rVV10, a gap as narrow as this crystal's is often half the real one, or less."]}, "run_times": {"this_property": ["Our DFT code, r²SCAN+rVV10 single point with density of states, 2 runs (13 atoms, 7×7×7 k-mesh, 13×13×13 k-mesh for the density of states): 79 s to 1.7 min each on 16 vCPUs (AMD EPYC).", "Of these, the runs added for the analysis of the shells (methods run: r²SCAN+rVV10) used 27 vCPU-minutes.", "Of these, the runs added for the analysis of the band edges (methods run: r²SCAN+rVV10) used 21 vCPU-minutes.", "A calculation may also rest on runs that weren't added for it."]}}